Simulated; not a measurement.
{"formula": "Nb3TeI4Cl3", "space_group": "P3m1", "property": "Bader charges", "method": {"name": "r²SCAN+rVV10, with Bader's analysis of the density", "program": "our DFT code", "known_error": "In our tests on over 100 crystals, our DFT code's and VASP's mean charges of an element differed by 0.01 e in the median, and by about 0.3 e at most, in perchlorates, where our DFT code's match a calculation with all the electrons."}, "notes": ["A Bader charge is not an oxidation state: in a salt it's usually smaller, and in an alloy it also counts how the atoms share the space.", "Our own script averages the atoms' charges, and gives any maximum of the density on a bond between two like atoms of a non-metal or metalloid to those atoms.", "The values leave out spin–orbit coupling."], "caution": "The crystal's structure or ground state is in some doubt; see the notes after the results.", "structure": {"cell": {"a": 7.464, "c": 6.694}, "sites": [["Nb", "3d", 0.1306, 0.8694, 0], ["Te", "1a", 0, 0, 0.3154], ["I", "1b", "1/3", "2/3", 0.764], ["I", "3d", 0.5025, 0.4975, 0.2299], ["Cl", "3d", 0.8428, 0.1572, 0.7696]], "relaxed_in": "r²SCAN+rVV10", "starting_structure": "a calculated one, made by putting other elements into a structure from the Materials Project or the Crystallography Open Database and relaxing it with the learned potential PET-OMat"}, "values": {"mean_charges_e": {"Nb": 1.39, "Te": -0.44, "I": -0.47, "Cl": -0.61}, "mean_basin_volumes_Å3": {"Nb": 14.8, "Te": 34.7, "I": 39.4, "Cl": 28.5}}, "ground_state": {"method": "r²SCAN+rVV10", "program": "our DFT code", "energy_above_hull_meV_per_atom": 2, "magnetic_order": "none"}, "notes_on_the_results": {"notes": ["The remaining notes are on the crystal's structure and ground state.", "At its size, the gap in r²SCAN+rVV10 is typically 20 to 40% too narrow, by our tests, and can be under half the real one."]}, "run_times": {"this_property": ["Our DFT code, r²SCAN+rVV10 single point with Bader charges (11 atoms, 150 k-points): 51 s on 4 vCPUs (Intel Xeon)."]}}